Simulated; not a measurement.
{"formula": "FrAuPuSe3", "space_group": "Cmcm", "property": "electric field gradients and quadrupole couplings", "method": {"name": "r²SCAN+rVV10", "program": "dft", "known_error": "These runs use the DFT code's usual PAW data, as the ground state did."}, "notes": ["The gradients are for atoms at rest. Vzz is the tensor's principal value of largest size. A coupling is the size of eQVzz/h, for the isotope's tabulated quadrupole moment Q (Stone, IAEA, INDC(NDS)-0833, 2021). A site's number counts its element's sites in the structure's order.", "Spin–orbit coupling is left out, which can move the gradients at and beside Au and Pu. In our tests it moved some heavy elements' by next to nothing, and Bi's in Bi₂Se₃ by over half.", "We haven't compared a gradient at Fr with measurement, so the known error doesn't cover it.", "The gradients are those of the magnetic state, whose order, uneven filling of the orbitals or slight distortion can give a site a gradient or an asymmetry that the structure's symmetry forbids. Where it makes a site's atoms differ, the largest is given. An NQR line leaves out the hyperfine field of that order, which would split it.", "The remaining notes are on the crystal's structure and ground state.", "Nearly all the compounds of Fr from which the hull is built are copies of like elements' compounds, so a missing competing phase is likelier than usual.", "A partly filled 5f shell has several states in r²SCAN, and a calculation can end in one that is up to 0.1 eV per atom above the lowest, with another gap and another ranking of the magnetic orders.", "r²SCAN puts the filled 5f levels of plutonium too high and the empty ones too low, so the real gap may be much wider than r²SCAN's.", "r²SCAN+rVV10 can choose the wrong magnetic order, or give one to a crystal that really has none."], "caution": "Some of these results are doubtful; see the notes after them.", "structure": {"cell": {"a": 4.229, "b": 15.982, "c": 10.754}, "sites": [["Fr", "4c", 0, 0.2538, 0.25], ["Au", "4c", 0, 0.5455, 0.25], ["Pu", "4a", 0, 0, 0], ["Se", "4c", 0, 0.9422, 0.25], ["Se", "8f", 0, 0.3824, 0.5391]], "relaxed_in": "r²SCAN+rVV10", "starting_structure": "a guess, made by putting other elements into another crystal's structure, with its cell estimated from like compounds, by learned potentials and a fit to DFT's volumes"}, "values": {"sites": {"Fr": {"Vzz_1e21_V_per_m2": 16.2, "asymmetry": 0.52}, "Au": {"Vzz_1e21_V_per_m2": -11.5, "asymmetry": 0.12, "Vzz_axis": "along c", "isotope": "197Au", "quadrupole_coupling_size_MHz": 153, "highest_NQR_line_MHz": 76.5}, "Pu": {"Vzz_1e21_V_per_m2": null}, "Se1": {"Vzz_1e21_V_per_m2": 13.9, "asymmetry": 0.91}, "Se2": {"Vzz_1e21_V_per_m2": 16.8, "asymmetry": 0.06}}}, "ground_state": {"method": "r²SCAN+rVV10", "program": "dft", "energy_above_hull_meV_per_atom": 0, "magnetic_order": "antiferromagnetic", "kind_of_order_is_decided_in_this_method": false}, "notes_on_the_results": {"notes": ["In 10²¹ V/m², Vzz comes out as +20.8 (asymmetry 0.89) at Pu. That isn't given as a value, since the f shell may be partly filled, and this calculation can't be relied on for which of its orbitals are filled.", "By Löwdin's projections in the DFT code, Au's d orbitals hold 9.67 electrons, and dxy + dx²−y² − (dxz + dyz)/2 − dz² is +0.08, with z along the axis of Vzz. These counts move charge from anions to cations, so they compare only between sites with like neighbours, and to about 0.03 electron. A positive imbalance makes Vzz more positive, but uneven p orbitals, which aren't counted, often outweigh it.", "The gradient at Au is less sure than the known error says. Those of linear gold(I) were 11 to 38% too small, and those of square-planar gold(III) up to 1.9 mm/s off, most of all where the measured one is near zero.", "Where the asymmetry is near 1, Vzz's sign and axis say little.", "The remaining notes are on the crystal's structure and ground state.", "The ground state's moments on plutonium are the spins alone, without the orbital moments that spin–orbit coupling brings. The real moments on plutonium, and their order, may be quite different, or they may vanish.", "The magnetic order is undecided, since the lowest states are too close to rank with confidence.", "We don't give the band gap with spin–orbit coupling, which is in doubt."]}, "run_times": {"this_property": ["r²SCAN+rVV10 single point with electric field gradients (24 atoms, 60 k-points, spin-polarised): 2.6 min on 16 vCPUs (Intel Xeon).", "r²SCAN+rVV10 single point (24 atoms, 60 k-points, spin-polarised): 3.8 min on 16 vCPUs (Intel Xeon).", "Together these used 1.7 vCPU-hours."]}}